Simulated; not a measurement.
{"property": "XPS core-level shifts at a defect", "host": "Hf₀.₅Zr₀.₅O₂ in hafnia's polar orthorhombic form, with Hf and Zr in alternate (001) planes", "formula": "HfZrO4", "space_group": "Pc", "defect": "Al on a site of Zr next to Al on a site of Zr", "symbol": "Al_Zr–Al_Zr(-2)", "charge": -2, "series": ["Core-level shifts of Al in Hf₀.₅Zr₀.₅O₂ in hafnia's polar orthorhombic form, with Hf and Zr in alternate (001) planes", "Core-level shifts of the host's atoms around a guest on a site of Zr next to Al on a site of Zr in Hf₀.₅Zr₀.₅O₂ in hafnia's polar orthorhombic form, with Hf and Zr in alternate (001) planes"], "method": "Every value is calculated by DFT, and not measured, in the plane-wave PAW program VASP 6.6.1. The cell has 144 sites, on a lattice from r²SCAN in our DFT code, with one mean-value k-point, a cutoff of 410 eV and the PAW files Al_GW, Hf_sv_GW, O and Zr_sv. The start is the lowest state of this charge in an earlier search of many sites, shapes and spins, in r²SCAN and HSE06. Its relaxation is in the meta-GGA r²SCAN, as a closed shell. That state's bonds, charges and core levels are used to choose at most three atoms, within 5.5 Å of the defect. On that structure, r²SCAN, the screened hybrid HSE06 and the GGA PBEsol give each one's binding energy as the difference of two total energies (ΔSCF), without and with a whole core hole. Its electron leaves the cell, the valence electrons relax, and the atoms and the other core electrons are held. The hole has no spin, and there is no spin–orbit coupling. Such an energy holds a constant of the PAW file, so only its shift is given, from a reference in the same supercell. Our own code aligns each cell with the perfect one by its far atoms' core levels, and takes out the potential of a charged defect's images, as Kumagai and Oba's point charges (Phys. Rev. B 89, 195205) in the crystal's calculated static permittivity. Bader charges are from critic2, with the smooth valence density summed in the whole density's basins, so they can differ from all-electron ones. The warm-ups start from neutral atoms' density, which in a charged cell draws a harmless warning from VASP's mixer (BRMIX).", "definitions": "A positive shift is to a higher binding energy. It's that between two peaks of one sample, with one Fermi level, in the limit of few defects. A defect that moves the Fermi level also moves all the peaks together, which isn't counted. A charged defect's own potential is counted, with no screening by free carriers or by a nearby defect of the other sign. The initial-state part is from the Kohn–Sham core level in the ground state, and the screening part is the rest, which is negative where the electrons screen the hole better than at the reference. The final state is the one that an SCF with a closed shell reached, and there are no satellites, widths or intensities. Few atoms lie beside a dilute defect, so a shift doesn't show that its peak could be seen. A small v is a vacancy.", "lab_check": "This method missed its lab check, whose mark was a mean miss of 25%. On 36 shifts of a host's atom with one or two known bonds changed, r²SCAN's mean miss was 0.63 eV, or 56% of the measured shifts' mean size (59% in HSE06 and 52% in PBEsol). Of the 34 that were measured at 0.3 eV or more, it gave 33 the right sign and 1 almost no shift, but it gave the smaller shift of Si–H in silicon the wrong sign. All are lines of O, C, Si, Ge or As, so no metal's line was checked, and none was measured at a lone defect in a bulk crystal. They are of the same bond at a surface, at an interface or in a film, where its strain, screening and charge differ. Our shift was too large in 13 of the 14 where our defect was charged (mostly O–H), and too small in 15 of the 22 where it was neutral. On 6 shifts between two forms of a guest, mostly in heavily doped or implanted samples, r²SCAN's mean miss was 2.55 eV (89%), with every sign right. Most of that miss is from two shifts in SiO₂ between forms of opposite charge, which it made about 2.5 times too large.", "known_error": "In our tests in r²SCAN, a cell about twice as large moved 35 shifts at 16 charged defects by a mean 0.02 eV (1.5% of their mean size) and at most 0.08, and 12 shifts at 6 neutral ones by a mean 0.04 eV (6%) and at most 0.15, at a deep defect in silicon. A cutoff of 600 eV with harder PAW files for the light elements moved 20 shifts by a mean 0.01 eV (0.7%). Like atoms' core levels in the perfect cells differ by up to 0.04 eV, and mostly by under 0.01, so a shift of under 0.1 eV means little. Searching 61 defects again, with three times the random moves, found a lower state at 7 of their 183 stable charges (4%).", "notes": ["In our tests on a few gas molecules, the frozen core of this PAW file for Al put two Al 2p shifts a mean 0.15 eV (12%) off all-electron ΔSCF's in PySCF."], "lines": [{"line": "Al 2p", "atom": "Al1", "which": "the defect's own Al", "neighbours_in_r²SCAN": "6 O at 1.85 to 2.20 Å", "Bader_charge_in_r²SCAN_e": 2.52, "against": "the line of Al_Hf(-1) in the same crystal", "shift_eV": {"r²SCAN": -0.51, "HSE06": -0.53, "PBEsol": -0.47}, "agreement_between_methods": "The three methods agree on the sign. They span 0.06 eV, or 12% of their mean size.", "parts_in_r²SCAN_eV": {"initial_state": -0.55, "screening": 0.04}, "alignment_and_images_included_in_r²SCAN_eV": -0.23, "reference_sites_in_r²SCAN": [{"neighbours": "6 O at 1.89 to 2.12 Å", "Bader_charge_e": 2.52}]}, {"line": "Al 2p", "atom": "Al2", "which": "the defect's own Al", "neighbours_in_r²SCAN": "6 O at 1.90 to 2.15 Å", "Bader_charge_in_r²SCAN_e": 2.52, "against": "the line of Al_Hf(-1) in the same crystal", "shift_eV": {"r²SCAN": -0.22, "HSE06": -0.23, "PBEsol": -0.21}, "agreement_between_methods": "The three methods agree on the sign. They span 0.02 eV, or 9% of their mean size.", "parts_in_r²SCAN_eV": {"initial_state": -0.25, "screening": 0.03}, "alignment_and_images_included_in_r²SCAN_eV": -0.23, "reference_sites_in_r²SCAN": [{"neighbours": "6 O at 1.89 to 2.12 Å", "Bader_charge_e": 2.52}]}, {"line": "O 1s", "atom": "O3", "which": "the O whose bonds the defect changes most, or one of several such, which is on or near a site of its own, 1.8 Å from the nearest part of the defect", "neighbours_in_r²SCAN": "1 Al at 1.85 Å and 2 Hf at 2.01 to 2.13 Å", "Bader_charge_in_r²SCAN_e": -1.39, "against": "the line of O on the same kind of site in the perfect crystal", "shift_eV": {"r²SCAN": -1.04, "HSE06": -1.12, "PBEsol": -1.0}, "shift_from_the_mean_line_of_all_its_sites_eV": {"r²SCAN": -0.82, "HSE06": -0.89, "PBEsol": -0.78}, "agreement_between_methods": "The three methods agree on the sign. They span 0.12 eV, or 11% of their mean size.", "parts_in_r²SCAN_eV": {"initial_state": -1.29, "screening": 0.25}, "alignment_and_images_included_in_r²SCAN_eV": -0.45, "reference_sites_in_r²SCAN": [{"is_this_atom's": true, "share": 0.25, "neighbours": "2 Hf at 2.12 to 2.24 Å and 2 Zr at 2.15 to 2.26 Å", "Bader_charge_e": -1.34, "shift_from_the_mean_eV": 0.21}, {"share": 0.25, "neighbours": "2 Hf at 2.13 to 2.25 Å and 2 Zr at 2.13 to 2.26 Å", "Bader_charge_e": -1.34, "shift_from_the_mean_eV": 0.23}, {"share": 0.25, "neighbours": "2 Hf at 2.04 to 2.13 Å and 1 Zr at 2.17 Å", "Bader_charge_e": -1.32, "shift_from_the_mean_eV": -0.22}, {"share": 0.25, "neighbours": "2 Zr at 2.04 to 2.16 Å and 1 Hf at 2.13 Å", "Bader_charge_e": -1.32, "shift_from_the_mean_eV": -0.22}]}], "structure_in_r²SCAN": {"shape": "One Al lies on a 7-fold site of Zr, with 6 O at 1.85 to 2.20 Å. One Al lies on a 7-fold site of Zr, with 6 O at 1.90 to 2.15 Å. Those two atoms are 3.69 Å apart.", "largest_force_eV_per_Å": 0.02, "triplet_above_the_closed_shell_at_this_structure_and_k_point_eV": 4.55, "nearest_and_most_shifted_atoms": {"columns": "atom, x, y and z (Å from the defect's middle), Bader charge (e), and initial-state shift (eV; Al 2p, Hf 4f, O 1s and Zr 3d) from its own site in the perfect crystal, or for one of the defect's own atoms from its reference", "rows": ["Al1 1.310 -1.298 -0.027 +2.52 -0.55", "Al2 -1.310 1.298 0.027 +2.52 -0.25", "O3 0.893 -0.240 -1.484 -1.39 -1.29", "O4 -1.726 2.206 1.644 -1.42 -0.39", "O5 -0.319 2.676 -0.835 -1.45 -0.53", "O6 0.904 -2.145 1.637 -1.42 -0.32", "O7 2.313 -2.736 -0.824 -1.42 -0.50", "O8 -1.944 0.017 -1.317 -1.43 -0.62", "O9 -0.276 -2.215 -0.781 -1.38 -0.54", "O10 0.100 0.242 0.965 -1.46 -0.73", "O11 -2.912 2.187 -0.796 -1.38 -0.44", "O12 2.747 -0.271 0.948 -1.42 -0.57", "O13 -2.446 -0.130 1.158 -1.38 -0.36", "O14 3.406 0.071 -1.601 -1.25 -0.99", "Hf15 -0.842 -1.107 2.310 +2.65 -0.28", "O16 0.910 2.856 1.720 -1.31 -0.24", "Hf17 1.865 1.099 -2.618 +2.65 -0.62", "Zr18 4.174 1.179 -0.139 +2.65 -0.61"]}, "references": {"Al_Hf(-1)": "One Al lies on a 7-fold site of Hf, with 6 O at 1.89 to 2.12 Å."}, "primitive_cell_Å": ["0.0000 5.0511 0.0000", "-0.0077 0.0000 5.0781", "5.2654 0.0000 -0.0080"], "supercell_matrix": [[-2, 1, -1], [1, -2, -1], [-1, -2, 1]], "nearest_image_Å": 12.5}, "run_times": ["r²SCAN relaxation in VASP, with core levels and a triplet's single point, 2 runs (144 atoms): 996 to 1,050 s each on 16 vCPUs (AMD EPYC, Intel Xeon).", "r²SCAN relaxation of the perfect cell in VASP, with core levels (144 atoms): 748 s on 16 vCPUs (AMD EPYC).", "r²SCAN single point in VASP, and its Bader charges in critic2, 3 runs (144 atoms): 227 to 247 s each on 16 vCPUs (AMD EPYC, Intel Xeon).", "r²SCAN single points without a core hole and with each, in VASP, from a semilocal warm-up, 3 runs (144 atoms): 366 to 1,115 s each on 16 vCPUs (AMD EPYC).", "HSE06 single point without a core hole, in VASP, from a semilocal warm-up, 3 runs (144 atoms): 1,276 to 1,790 s each on 16 vCPUs (AMD EPYC).", "HSE06 single point with a core hole, in VASP, from a semilocal warm-up, 8 runs (144 atoms): 953 to 1,474 s each on 16 vCPUs (AMD EPYC, Intel Xeon).", "PBEsol single points without a core hole and with each, in VASP, from a semilocal warm-up, 3 runs (144 atoms): 247 to 549 s each on 16 vCPUs (AMD EPYC).", "PBEsol single point without a core hole, in VASP, from a semilocal warm-up (144 atoms): 122 s on 16 vCPUs (AMD EPYC)."]}